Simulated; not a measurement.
{"formula": "UPSe", "space_group": "P4/nmm", "property": "Bader charges", "method": {"name": "r²SCAN, with Bader's analysis of the density", "program": "our DFT code", "known_error": "In our tests on over 100 crystals, our DFT code's and VASP's mean charges of an element differed by 0.01 e in the median, and by about 0.3 e at most, in perchlorates, where our DFT code's match a calculation with all the electrons."}, "notes": ["A Bader charge is not an oxidation state: in a salt it's usually smaller, and in an alloy it also counts how the atoms share the space.", "Our own script averages the atoms' charges, and gives any maximum of the density on a bond between two like atoms of a non-metal or metalloid to those atoms.", "Electrons between the atoms, as in an electride, count as an atom's unless the density has a maximum there.", "The values leave out spin–orbit coupling.", "The remaining notes are on the crystal's structure and ground state.", "A partly filled 5f shell has several states in r²SCAN, and a calculation can end in one that is up to 0.1 eV per atom above the lowest, with another gap and another ranking of the magnetic orders. In our tests, r²SCAN's volumes for metals with moments on uranium ran from 4% too small to 7% too large.", "DFT can miss strong correlation in the 5f bands of uranium, so the real states at the Fermi level may be quite different.", "r²SCAN can give a metal moments that are too large, or that the real one lacks, and can choose the wrong order."], "caution": "The crystal's structure or ground state is in some doubt; see the notes after the results.", "structure": {"origin_choice": 2, "cell": {"a": 3.898, "c": 8.596}, "sites": [["U", "2c", 0.25, 0.25, 0.2552], ["P", "2a", 0.75, 0.25, 0], ["Se", "2c", 0.25, 0.25, 0.6297]], "relaxed_in": "r²SCAN", "starting_structure": "a measured one from the Crystallography Open Database"}, "values": {"mean_charges_e": {"U": 1.8, "P": -0.7, "Se": -1.1}, "mean_basin_volumes_Å3": {"U": 19.6, "P": 19.9, "Se": 25.9}}, "ground_state": {"method": "r²SCAN", "program": "our DFT code", "energy_above_hull_meV_per_atom": 0, "magnetic_order": "ferromagnetic", "kind_of_order_is_decided_in_this_method": false}, "notes_on_the_results": {"notes": ["The remaining notes are on the crystal's structure and ground state.", "The ground state's moments on uranium are the spins alone, without the orbital moments that spin–orbit coupling brings. The real moments on uranium, and their order, may be quite different, and in many such metals they vanish.", "The magnetic order is undecided, since the lowest states are too close to rank with confidence."]}, "run_times": {"this_property": ["Our DFT code, r²SCAN single point with Bader charges (6 atoms, 648 k-points, spin-polarised): 61 s on 4 vCPUs (AMD EPYC)."]}}